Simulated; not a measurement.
{"formula": "C8H10N4O4S", "space_group": "P-1", "property": "spin–orbit splittings at the band edges", "method": {"name": "r²SCAN with spin–orbit coupling", "program": "dft", "known_error": "In our tests on 11 semiconductors with no atom heavier than tellurium, r²SCAN's split-off energies were typically 5% under the measured ones (in Carrier and Wei, arXiv:cond-mat/0403409), while its gaps are usually too narrow, and its spin splittings have had only one test against measurement (Sakano et al., arXiv:1205.3005)."}, "notes": ["The bands, and so the gap, were made self-consistent with spin–orbit coupling, with no atom moved.", "The crystal has an inversion, which with time reversal keeps every level twofold, so no band's spins are split.", "Coordinates of k are in the reciprocal axes of the conventional cell."], "caution": "The crystal's structure or ground state is in some doubt; see the notes after the results.", "values": {"r²SCAN_gap_without_the_coupling_eV": 1.56, "r²SCAN_gap_with_the_coupling_eV": 1.56, "valence_top_at": "zone-boundary point k = (0, 0, 0.5)", "conduction_bottom_at": "zone-boundary point k = (0.5, 0.5, 0.5)", "valence_spin_splitting_meV": 0, "valence_spin_splitting_coefficient_α_eV_Å": 0, "conduction_spin_splitting_meV": 0, "conduction_spin_splitting_coefficient_α_eV_Å": 0}, "structure": {"cell": {"a": 5.999, "b": 7.166, "c": 12.184, "alpha": 76.04, "beta": 84.74, "gamma": 88.4}, "sites": [["C", "2i", 0.0822, 0.3271, 0.3973], ["C", "2i", 0.09, 0.2459, 0.6011], ["C", "2i", 0.1301, 0.7525, 0.5872], ["C", "2i", 0.1253, 0.8304, 0.3861], ["C", "2i", 0.1622, 0.1948, 0.9896], ["C", "2i", 0.1923, 0.3243, 0.4926], ["C", "2i", 0.2183, 0.2537, 0.6991], ["C", "2i", 0.2359, 0.8319, 0.4806], ["H", "2i", -0.0032, 0.066, 0.8157], ["H", "2i", 0.1009, 0.6894, 0.9374], ["H", "2i", 0.1313, 0.6864, 0.079], ["H", "2i", 0.1577, 0.3909, 0.3127], ["H", "2i", 0.2118, 0.8875, 0.3032], ["H", "2i", 0.357, 0.3871, 0.4834], ["H", "2i", 0.3959, 0.062, 0.9007], ["H", "2i", 0.3733, 0.4483, 0.1474], ["H", "2i", 0.4016, 0.8918, 0.4712], ["H", "2i", 0.4518, 0.6028, 0.208], ["O", "2i", 0.1699, 0.6528, 0.7789], ["O", "2i", 0.3321, 0.5687, 0.1674], ["O", "2i", 0.3948, 0.3434, 0.6849], ["O", "2i", 0.4123, 0.8546, 0.6753], ["N", "2i", 0.0376, 0.7228, 0.0102], ["N", "2i", 0.1313, 0.1564, 0.8033], ["N", "2i", 0.246, 0.753, 0.6873], ["N", "2i", 0.253, 0.1455, 0.8954], ["S", "2i", 0.3096, 0.1455, 0.1074]], "relaxed_in": "r²SCAN+rVV10", "starting_structure": "a measured one from the Crystallography Open Database"}, "ground_state": {"method": "r²SCAN+rVV10", "program": "dft", "energy_above_hull_meV_per_atom": 303, "magnetic_order": "none"}, "notes_on_the_results": {"notes": ["Without the coupling, neither edge is a threefold level that lies clear of the other bands, so no split-off energy is given.", "The remaining notes are on the crystal's structure and ground state.", "In our tests on crystals of molecules, so narrow a gap in r²SCAN+rVV10 was typically 25 to 40% narrower than HSE06's, which may itself be too narrow."]}, "run_times": {"this_property": ["r²SCAN single point, 2 runs (54 atoms): 7 s (24 k-points) and 20 s (90 k-points) on 16 vCPUs (AMD EPYC).", "r²SCAN single point with band energies, 2 runs (54 atoms, 24 k-points): 16 s (bands at 59 k-points) and 24 s (bands at 105 k-points) on 16 vCPUs (AMD EPYC).", "r²SCAN+SOC single point with band energies (54 atoms, 24 k-points, with a search for the band edges over many further k-points): 24 s on 16 vCPUs (AMD EPYC).", "Together these used 24 vCPU-minutes."]}}